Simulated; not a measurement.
{"formula": "C11H11N5O7", "space_group": "Cc", "property": "relaxed structure and formation energy", "method": {"name": "r²SCAN+rVV10", "program": "dft", "known_error": "On molecular and organic crystals with hydrogen in our tests, none with a Hubbard U, it put 14 formation energies 0.1 eV per atom below their measured enthalpies, and made volumes 5% too small, on average. Its competing phases and elements may have used any of our builds. Put on one zero, their energies agreed within 0.13 meV per atom in nine of ten, but about one magnetic run in fifty ended in another state."}, "notes": ["The hull is built from a list of measured and predicted phases of these elements, in the same method. Most of those were relaxed by a learned potential and then loosely by DFT, which in a few left the potential's cell as it was.", "The formation energy leaves out zero-point energy, which matters with so much hydrogen, and in our tests those of compounds rich in N–H bonds lay 0.06 to 0.19 eV per atom below their measured enthalpies.", "The cohesive energy is relative to free atoms, and not to free molecules.", "An organic compound can lie far above the hull and still keep, since its bonds change only over high barriers.", "The groups are judged by their atoms' distances, and leave out bonds to metals.", "A label such as C1 counts that element's sites, in the structure's order.", "The formation energy is relative to graphite, H₂ molecules, O₂ molecules and N₂ molecules.", "Our list of phases has no other structure of this formula, so none was compared.", "In a crystal of molecules, the gap in r²SCAN+rVV10 was typically 35 to 45% narrower than by G₀W₀ in our tests."], "structure": {"cell": {"a": 5.915, "b": 14.934, "c": 14.476, "beta": 88.33}, "sites": [["C", "4a", 0, 0.0038, 0], ["C", "4a", 0.0264, 0.1651, 0.0171], ["C", "4a", 0.074, 0.0235, 0.2679], ["C", "4a", 0.0936, 0.1246, 0.759], ["C", "4a", 0.1133, 0.0795, 0.0299], ["C", "4a", 0.1703, 0.2183, 0.7663], ["C", "4a", 0.2019, 0.4, 0.4332], ["C", "4a", 0.2412, 0.3415, 0.179], ["C", "4a", 0.2998, 0.4866, 0.4545], ["C", "4a", 0.3312, 0.3261, 0.4698], ["C", "4a", 0.3883, 0.4944, 0.2233], ["H", "4a", 0.0314, 0.2617, 0.7894], ["H", "4a", 0.07, 0.0622, 0.5111], ["H", "4a", 0.1135, 0.2238, 0.0412], ["H", "4a", 0.1264, 0.0894, 0.2885], ["H", "4a", 0.1133, 0.3806, 0.1449], ["H", "4a", 0.1642, 0.3011, 0.2343], ["H", "4a", 0.2294, 0.2424, 0.6983], ["H", "4a", 0.2464, 0.4704, 0.6954], ["H", "4a", 0.3062, 0.2229, 0.8152], ["H", "4a", 0.3286, 0.2984, 0.129], ["H", "4a", 0.3424, 0.0537, 0.8275], ["O", "4a", 0.0212, 0.3873, 0.3934], ["O", "4a", 0.0314, 0.4357, 0.8732], ["O", "4a", 0.1711, 0.2152, 0.3834], ["O", "4a", 0.2467, 0.3611, 0.9633], ["O", "4a", 0.2499, 0.186, 0.5258], ["O", "4a", 0.3976, 0.0064, 0.5875], ["O", "4a", 0.4137, 0.1372, 0.1075], ["N", "4a", 0.1849, 0.4318, 0.9286], ["N", "4a", 0.1976, 0.0512, 0.7889], ["N", "4a", 0.2441, 0.2363, 0.4586], ["N", "4a", 0.3207, 0.0696, 0.0775], ["N", "4a", 0.4041, 0.4024, 0.2185]], "relaxed_in": "r²SCAN+rVV10", "before_relaxation": {"source": "a measured one from the Crystallography Open Database", "space_group": "Cc", "cell": {"a": 6.075, "b": 15.089, "c": 14.771, "beta": 90.95}, "sites": [["C", "4a", 0, 0.0038, 0], ["C", "4a", 0.0275, 0.163, 0.0174], ["C", "4a", 0.0763, 0.0218, 0.2693], ["C", "4a", 0.0892, 0.1248, 0.7617], ["C", "4a", 0.114, 0.0784, 0.0306], ["C", "4a", 0.1634, 0.2179, 0.7702], ["C", "4a", 0.2006, 0.4008, 0.4357], ["C", "4a", 0.2364, 0.3444, 0.1811], ["C", "4a", 0.3023, 0.4863, 0.4551], ["C", "4a", 0.3325, 0.3289, 0.4715], ["C", "4a", 0.3931, 0.4945, 0.2248], ["H", "4a", 0.042, 0.2545, 0.7919], ["H", "4a", 0.059, 0.0537, 0.5103], ["H", "4a", 0.1028, 0.2138, 0.0399], ["H", "4a", 0.1156, 0.0813, 0.2828], ["H", "4a", 0.127, 0.3799, 0.1478], ["H", "4a", 0.1638, 0.3115, 0.2294], ["H", "4a", 0.21, 0.2396, 0.711], ["H", "4a", 0.2789, 0.4689, 0.7008], ["H", "4a", 0.2874, 0.2212, 0.8134], ["H", "4a", 0.3062, 0.3027, 0.1397], ["H", "4a", 0.3126, 0.0571, 0.8254], ["O", "4a", 0.0185, 0.3881, 0.3978], ["O", "4a", 0.0421, 0.4366, 0.8685], ["O", "4a", 0.1776, 0.2161, 0.3845], ["O", "4a", 0.2448, 0.3625, 0.9626], ["O", "4a", 0.2457, 0.1908, 0.5268], ["O", "4a", 0.399, 0.0065, 0.5866], ["O", "4a", 0.4109, 0.135, 0.1101], ["N", "4a", 0.1882, 0.4326, 0.9269], ["N", "4a", 0.1958, 0.0529, 0.7916], ["N", "4a", 0.2441, 0.2389, 0.4598], ["N", "4a", 0.3208, 0.0684, 0.0783], ["N", "4a", 0.4034, 0.4028, 0.2207]]}}, "values": {"formation_energy_eV_per_atom": -0.18, "energy_above_hull_meV_per_atom": 474, "cohesive_energy_eV_per_atom": 4.72, "band_gap_eV": 2.18, "gap_is_direct": false, "least_direct_gap_eV": 2.22, "density_g_per_cm3": 1.69, "volume_Å3_per_atom": 9.4, "magnetic_order": "none", "covalent_groups_of_non_metals_per_formula_unit": {"C6H2N3O7": 1, "C5H9N2": 1}, "dimensions_of_bonding": 0, "is_polar": true, "nearest_neighbours_Å": {"H–N": 1.04, "C–H": 1.08, "O–N": 1.22, "C–O": 1.24, "C–N": 1.34, "C–C": 1.36}, "neighbours": {"C1 and C2": "1 H at 1.08 Å and 2 C at 1.37 to 1.39 Å (C–C–C 118 to 120°)", "C3 and C11": "1 H at 1.08 Å, 1 C at 1.36 Å and 1 N at 1.37 to 1.38 Å (C–C–N 107°)", "C4": "2 N at 1.34 Å and 1 C at 1.48 Å", "C5, C9 and C10": "2 C at 1.37 to 1.45 Å and 1 N at 1.43 to 1.45 Å", "C6": "3 H (2 at 1.09 and 1 at 1.10 Å) and 1 C at 1.48 Å", "C7": "1 O at 1.24 Å and 2 C at 1.45 Å", "C8": "3 H at 1.09 Å and 1 N at 1.45 Å", "H1, H2, H3, H4, H5, H6, H7, H8, H9 and H10": "1 C at 1.08 to 1.10 Å", "H11": "1 N at 1.04 Å, facing 1 O at 1.69 Å (N–H···O 150°)", "O1": "1 C at 1.24 Å", "O2, O3, O4, O5, O6 and O7": "1 N at 1.22 to 1.24 Å", "N1, N3 and N4": "2 O at 1.22 to 1.24 Å (123 to 124° apart) and 1 C at 1.43 to 1.45 Å", "N2": "1 H at 1.04 Å and 2 C at 1.34 and 1.37 Å (C–N–C 110°)", "N5": "3 C (1 at 1.34, 1 at 1.38 and 1 at 1.45 Å)"}, "lowest_mixture_of_other_formulas": [{"formula": "NH4HCO3", "space_group": "Pccn", "share_of_atoms": 0.588, "formation_energy_eV_per_atom": -0.965, "structure_is_from": "the Materials Project"}, {"formula": "C", "share_of_atoms": 0.235}, {"formula": "C3H3O3N3", "space_group": "C2/c", "share_of_atoms": 0.118, "formation_energy_eV_per_atom": -0.711, "structure_is_from": "the Materials Project"}, {"formula": "N2", "space_group": "P4_2/mnm", "share_of_atoms": 0.059, "formation_energy_eV_per_atom": -0.047, "structure_is_from": "the Materials Project"}], "energy_above_that_mixture_meV_per_atom": 474}, "measured": ["Measured at 173 K: a = 6.075 Å, b = 15.089 Å, c = 14.771 Å and β = 90.95° (Smiglak et al., New Journal of Chemistry, 2012; COD 7052836). The relaxed volume is 5.6% smaller. In the measured cell, the relaxed fractional coordinates put every atom but H within 0.11 Å of its measured place, and every H within 0.22 Å. A measured place of H is often rough, above all where it was found with X-rays, which hardly see H and put it too near the atom that it is bonded to."], "notes_on_the_results": {"notes": ["DFT reaches this structure both by itself and after a learned potential has taken the relaxation's first steps. No distortion of lower symmetry was looked for, except any that an order of spins or orbitals brings, so the crystal may be unstable against one.", "Its volume ends 6% smaller than in the measured structure from which it began. The calculation leaves out thermal and zero-point expansion.", "The strongest bonds, judged by their lengths, form separate C₆H₂O₇N₃ and C₅H₉N₂ groups, and the shortest contact between those is H–O at 1.69 Å. Between atoms other than H it is O–N at 2.64 Å.", "No moments survive from a start with parallel spins.", "The band gap is indirect, from Γ to a point near k = (0.35, 0, 0). The least direct gap lies at Γ. Here k is in the reciprocal axes of the conventional cell."]}, "run_times": {"relaxation_and_ground_state": ["The learned potential PET-MAD, first guess at the structure, which DFT may not use (68 atoms): 28 s on 4 vCPUs (Intel Xeon).", "r²SCAN+rVV10 single point, 2 runs (68 atoms, 16 k-points, spin-polarised): 29 to 36 s each on 16 vCPUs (Intel Xeon).", "r²SCAN+rVV10 relaxation, 4 runs (68 atoms): from 19 s (16 k-points, 2 steps) to 59 s (80 k-points, 2 steps) on 16 vCPUs (Intel Xeon), summing to 3.0 min.", "r²SCAN+rVV10 single point with band energies, 2 runs (68 atoms, 16 k-points): 25 s (bands at 15 k-points) and 36 s (bands at 38 k-points) on 16 vCPUs (Intel Xeon).", "Together these used 83 vCPU-minutes."]}}